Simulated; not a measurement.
{"formula": "Y8Ge5As", "space_group": "I-4", "property": "electric field gradients and quadrupole couplings", "method": {"name": "r²SCAN", "program": "dft", "known_error": "In our tests on 74 crystals, none a known magnet or with a U, 83 quadrupole couplings lay typically 10% from the measured ones, but small ones can be far off, and in four salts with nearly degenerate d orbitals Fe's Mössbauer splittings were mostly 1.6 to 3 times too large."}, "notes": ["The gradients are for atoms at rest. Vzz is the tensor's principal value of largest size. A coupling is the size of eQVzz/h, for the isotope's tabulated quadrupole moment Q (Stone, IAEA, INDC(NDS)-0833, 2021). A site's number counts its element's sites in the structure's order.", "The gradients are those of the magnetic state, whose order, uneven filling of the orbitals or slight distortion can give a site a gradient or an asymmetry that the structure's symmetry forbids. Where it makes a site's atoms differ, the largest is given. An NQR line leaves out the hyperfine field of that order, which would split it."], "caution": "Some of these results are doubtful; see the notes after them.", "values": {"sites": {"Y1": {"Vzz_1e21_V_per_m2": 1.9, "asymmetry": 0.96}, "Y2": {"Vzz_1e21_V_per_m2": 2.17, "asymmetry": 0.5}, "Ge1": {"Vzz_1e21_V_per_m2": 6.46, "asymmetry": 0.0, "isotope": "73Ge", "quadrupole_coupling_size_MHz": 30.6, "highest_NQR_line_MHz": 5.1}, "Ge2": {"Vzz_1e21_V_per_m2": 6.12, "asymmetry": 0.05, "isotope": "73Ge", "quadrupole_coupling_size_MHz": 29.0, "highest_NQR_line_MHz": 4.83}, "As": {"Vzz_1e21_V_per_m2": 8.12, "asymmetry": 0.0, "Vzz_axis": "along c", "isotope": "75As", "quadrupole_coupling_size_MHz": 61.0, "highest_NQR_line_MHz": 30.5}}}, "structure": {"cell": {"a": 8.82, "c": 8.83}, "sites": [["Y", "8g", 0.0657, 0.1842, 0.3094], ["Y", "8g", 0.0664, 0.3146, 0.9388], ["Ge", "2a", 0, 0, 0], ["Ge", "8g", 0.1257, 0.2498, 0.6241], ["As", "2c", 0, 0.5, 0.25]], "relaxed_in": "r²SCAN", "starting_structure": "a calculated one from the Alexandria database"}, "ground_state": {"method": "r²SCAN", "program": "dft", "energy_above_hull_meV_per_atom": 27, "magnetic_order": "ferromagnetic", "kind_of_order_is_decided_in_this_method": false}, "notes_on_the_results": {"notes": ["By Löwdin's projections, As's p orbital along the axis of Vzz holds 1.30 electrons, and the two across it 1.36 each on average. These counts move charge from anions to cations, so they compare only between sites with like neighbours, and to about 0.03 electron. In our tests an imbalance of under 0.2 electron followed the gradient poorly.", "At Y1, Y2, Ge1 and Ge2, a coarser mesh of k-points may change the gradient by up to a quarter, or by 0.04 × 10²¹ V/m² where it is small.", "Where the asymmetry is near 1, Vzz's sign and axis say little.", "The remaining notes are on the crystal's structure and ground state.", "The magnetic order is undecided, since no order with opposed spins was tried. DFT often gives a metal weak moments that the real one lacks, so this one's may not be real."]}, "run_times": {"this_property": ["r²SCAN single point with electric field gradients, 2 runs (14 atoms, spin-polarised): 78 s (256 k-points) and 2.2 min (500 k-points) on 16 vCPUs (AMD EPYC).", "r²SCAN single point (14 atoms, 256 k-points, spin-polarised): 93 s on 16 vCPUs (AMD EPYC).", "Together these used 81 vCPU-minutes."]}}